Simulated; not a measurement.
{"formula": "AgPb2Cl6", "space_group": "P4_2/mnm", "property": "relaxed structure and formation energy", "method": {"name": "r²SCAN+rVV10", "program": "dft"}, "notes": ["A learned potential took the relaxation's first steps, and DFT finished it. No distortion of lower symmetry was looked for, except any that an order of spins or orbitals brings, so the crystal may be unstable against one.", "The values with spin–orbit coupling rest on a further run, with no atom moved. All the others leave it out. In our tests on four compounds of Pb, formation energies lay 0.12 eV per atom below measured enthalpies on average without the coupling, and 0.03 below with it.", "The hull is built from a list of measured and predicted phases of these elements, in the same method. Most of those were relaxed by a learned potential and then loosely by DFT, which in a few left the potential's cell as it was.", "In our tests the cohesive energies of 22 transition metals missed by 0.4 eV per atom on average, and a compound carries its elements' errors in proportion.", "Without spin–orbit coupling, which lowers free atoms of Tl, Pb, Bi and Po, the cohesive energy is too high.", "The states at the Fermi level are averaged over about 0.1 eV.", "A label such as Cl1 counts that element's sites, in the structure's order.", "The formation energy is relative to fcc Ag, fcc Pb and Cl₂ molecules.", "Our list of phases has no other structure of this formula, so none was compared."], "caution": "Some of these results are doubtful; see the notes after them.", "structure": {"cell": {"a": 6.487, "c": 12.448}, "sites": [["Ag", "2a", 0, 0, 0], ["Pb", "4e", 0, 0, 0.3331], ["Cl", "4f", 0.2938, 0.2938, 0], ["Cl", "8j", 0.3048, 0.3048, 0.3488]], "relaxed_in": "r²SCAN+rVV10", "before_relaxation": {"source": "a calculated one from the Alexandria database", "space_group": "P4_2/mnm", "cell": {"a": 6.612, "c": 12.667}, "sites": [["Ag", "2a", 0, 0, 0], ["Pb", "4e", 0, 0, 0.334], ["Cl", "4f", 0.3027, 0.3027, 0], ["Cl", "8j", 0.3069, 0.3069, 0.3515]]}}, "values": {"formation_energy_eV_per_atom": -1.082, "energy_above_hull_meV_per_atom": 86, "cohesive_energy_eV_per_atom": 3.0, "band_gap_eV": 0.0, "states_at_fermi_level_per_eV_per_atom": 0.61, "unenhanced_sommerfeld_coefficient_mJ_per_K2_per_mol_of_atoms": 1.44, "density_g_per_cm3": 4.66, "volume_Å3_per_atom": 29.1, "magnetic_order": "none", "formation_energy_with_spin_orbit_eV_per_atom": -1.015, "band_gap_with_spin_orbit_eV": 0.0, "states_at_fermi_level_with_spin_orbit_per_eV_per_atom": 0.61, "dimensions_of_bonding": 3, "is_polar": false, "nearest_neighbours_Å": {"Ag–Cl": 2.6, "Pb–Cl": 2.8}, "neighbours": {"Ag": "6 Cl (4 at 2.60 and 2 at 2.69 Å) [AgCl₆ octahedron]", "Pb": "6 Cl (2 at 2.80, 2 at 2.81 and 2 at 2.89 Å) [PbCl₆ octahedron, angles 77 to 99°]", "Cl1": "1 Ag at 2.69 Å and 2 Pb at 2.81 Å", "Cl2": "1 Ag at 2.60 Å and 2 Pb at 2.80 and 2.89 Å"}, "lowest_mixture_of_other_formulas": [{"formula": "PbCl2", "space_group": "Pnma", "share_of_atoms": 0.667, "formation_energy_eV_per_atom": -1.464, "structure_is_from": "the Materials Project"}, {"formula": "Ag3Cl5", "space_group": "C2/m", "share_of_atoms": 0.296, "formation_energy_eV_per_atom": -0.621, "structure_is_by_analogy": true}, {"formula": "Cl2", "space_group": "Cmce", "share_of_atoms": 0.037, "formation_energy_eV_per_atom": -0.207, "structure_is_from": "the Materials Project"}], "energy_above_that_mixture_meV_per_atom": 86}, "notes_on_the_results": {"notes": ["Through its 6 Cl, Ag shares edges with 2 Pb, and corners with 8 Pb. Through its 6 Cl, Pb shares edges with 1 Ag and 1 Pb, and corners with 4 Ag and 4 Pb (Pb–Cl–Pb 124°).", "No lower state came from starting with parallel or opposed spins. The relaxation ended with a net 0.15 μB in its cell of 18 atoms, which counts as only a trace, so the final run had no spin.", "In our runs, under 1% of the halogen-rich crystals that began from a measured structure were metals without moments. So the real crystal may distort, split its valences or take moments, and have a gap, though HSE06 seldom opened one in such a metal's own structure."], "on_the_method": {"known_error": "On compounds with a large volume per atom in our tests, it missed measured formation enthalpies by 0.06 eV per atom and volumes by 1.7% on average. Its competing phases and elements may have used any of our builds. Put on one zero, their energies agreed within 0.13 meV per atom in nine of ten, but about one magnetic run in fifty ended in another state."}}, "run_times": {"relaxation_and_ground_state": ["The learned potential PET-MAD, first guess at the structure, which DFT may not use (18 atoms): 15 s on 4 vCPUs (AMD EPYC).", "r²SCAN+rVV10 single point, 3 runs (18 atoms): from 18 s (16 k-points, spin-polarised) to 22 s (64 k-points, light settings) on 4 vCPUs (Intel Xeon), summing to 60 s.", "r²SCAN+rVV10 single point, 7 runs: from 11 s (18 atoms, 75 k-points, spin-polarised, light settings) to 24 s (36 atoms, 32 k-points, spin-polarised, light settings) on 16 vCPUs, summing to 1.9 min.", "r²SCAN+rVV10 relaxation, 2 runs (18 atoms, 64 k-points, spin-polarised, 8 steps): 80 s to 2.1 min each on 16 vCPUs (Intel Xeon).", "r²SCAN+rVV10 single point with band energies (18 atoms, 100 k-points, bands at 66 k-points): 20 s on 16 vCPUs (Intel Xeon).", "r²SCAN+rVV10 single point with density of states (18 atoms, 75 k-points, 600-point k-mesh for the density of states): 14 s on 16 vCPUs (Intel Xeon).", "r²SCAN+rVV10+SOC single point with density of states (18 atoms, 75 k-points, 600-point k-mesh for the density of states): 69 s on 16 vCPUs (Intel Xeon).", "Together these used 2.0 vCPU-hours."]}}